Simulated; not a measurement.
{"material": "amorphous Al₆₉Ti₃₁ oxide", "nominal_atomic_percent": {"Al": 25.99, "O": 62.34, "Ti": 11.68}, "how_its_cells_were_made": "The learned potential PET-MAD-S 1.6 cooled 6 melts of about 100 atoms (starting temperature 2900 to 3600 K) at 64 to 80 K/ps, with its pressure corrected to DFT's, to 45% of their starting temperature, and then to 300 K in a few ps. VASP, in r²SCAN+rVV10 without spin, then relaxed each glass's atoms and volume at 0 K. Springs kept the hot anions from pairing. So fast a quench leaves more disorder than a real glass has, and the composition may really crystallise or unmix.", "cell": "Number 4 of 6. One cell's values scatter about the glass's.", "atoms_in_the_cell": {"Al": 26, "O": 63, "Ti": 12}, "structure": {"method": "A learned potential's quench, last relaxed in r²SCAN+rVV10 by our DFT code.", "cubic_cell_side_angstrom": 10.215, "positions_angstrom": {"Al": [[8.51, 5.43, 3.52], [7.82, 1.9, 7.38], [2.13, 6.98, 3.51], [6.85, 10.03, 9.76], [0.71, 3.8, 8.75], [3.56, 4.91, 8.86], [4.94, 9.32, 3.89], [1.0, 4.73, 1.86], [5.71, 0.73, 1.99], [3.54, 2.93, 7.07], [9.55, 3.65, 5.91], [7.91, 4.73, 8.89], [4.13, 0.35, 9.17], [3.92, 7.77, 6.1], [2.92, 9.64, 1.35], [1.66, 5.33, 6.31], [0.78, 8.18, 5.64], [6.28, 3.33, 3.73], [5.66, 2.99, 0.47], [6.56, 5.74, 1.18], [5.47, 0.13, 6.83], [7.61, 0.79, 4.59], [6.22, 7.57, 8.35], [5.23, 6.05, 3.79], [9.56, 2.58, 3.04], [6.12, 4.45, 6.58]], "O": [[6.02, 5.92, 5.42], [2.26, 8.06, 6.67], [7.77, 8.53, 9.15], [9.86, 10.07, 8.56], [3.76, 7.03, 4.5], [7.33, 3.56, 7.61], [6.88, 4.9, 3.03], [2.01, 1.91, 6.75], [0.94, 1.92, 9.28], [0.5, 3.18, 4.61], [0.79, 10.04, 6.01], [9.61, 4.33, 2.59], [1.92, 3.05, 2.08], [9.21, 1.81, 1.4], [6.83, 8.22, 6.61], [0.76, 7.8, 9.33], [4.47, 1.43, 7.61], [1.23, 9.95, 1.41], [4.48, 7.42, 7.73], [9.53, 7.76, 6.64], [5.89, 6.95, 10.08], [3.79, 8.9, 10.15], [9.36, 2.03, 6.59], [4.57, 4.25, 3.66], [5.62, 9.6, 8.49], [8.34, 7.13, 4.14], [2.37, 5.92, 7.81], [1.21, 4.38, 0.14], [0.33, 4.46, 7.13], [2.22, 5.25, 3.07], [6.13, 0.4, 3.75], [7.99, 6.67, 1.71], [2.87, 1.8, 4.26], [2.53, 3.49, 8.52], [4.18, 10.11, 2.47], [7.1, 5.98, 7.74], [5.57, 1.19, 0.08], [5.87, 2.49, 2.16], [3.2, 6.33, 9.91], [0.58, 6.51, 1.8], [5.93, 3.13, 5.44], [3.13, 1.09, 0.31], [4.1, 3.76, 0.15], [2.59, 9.85, 8.34], [8.55, 4.92, 5.27], [9.21, 3.44, 9.26], [6.79, 4.32, 0.11], [4.98, 6.04, 1.99], [9.2, 8.75, 1.53], [7.79, 1.17, 9.03], [4.55, 9.38, 5.62], [1.13, 6.45, 5.07], [2.84, 4.12, 5.73], [5.94, 7.92, 3.41], [4.69, 4.3, 7.64], [2.96, 7.88, 2.1], [1.13, 8.54, 3.87], [6.78, 9.64, 1.32], [7.04, 0.73, 6.3], [8.52, 9.65, 3.82], [9.0, 6.07, 9.49], [8.0, 2.38, 3.91], [0.2, 1.07, 3.53]], "Ti": [[9.41, 8.32, 8.37], [1.2, 0.56, 7.72], [4.22, 7.24, 0.83], [9.61, 7.08, 0.67], [2.92, 3.68, 3.86], [2.57, 7.7, 8.55], [0.14, 9.63, 2.74], [2.47, 2.78, 0.34], [7.66, 6.85, 5.91], [9.4, 1.7, 9.89], [1.3, 1.5, 5.03], [7.65, 8.42, 2.72]]}}, "density": {"method": "The volume that VASP's r²SCAN+rVV10 gave after the learned potential's quench.", "known_error": "It was 4% from the measured density (root mean square) in 45 oxide glasses and dense films.", "g_per_cm3": 3.56}, "thermal_conductivity": {"method": "Calculated by the harmonic theory of Allen and Feldman, in r²SCAN+rVV10 without spin, by our plane-wave PAW DFT code. That relaxed the cell's atoms again at its volume, to 0.003 eV/Å, and found its force constants by perturbation theory, at 500 eV and Γ. They were interpolated to 4×4×4 wavevectors, with the long-ranged forces of the Born charges. A mode's diffusivity sums its couplings to the others by the heat flux, and we gave that sum's delta function a Gaussian's standard deviation of 1.4 meV, which is four spacings of the lower half of the modes. The modes have Bose–Einstein statistics, and the structure is frozen at every temperature. Anharmonicity, the long free paths of sound waves, any electrons' heat and a film's interfaces are left out.", "known_error": "It usually reads low, and it failed its check on films. For about 55 bulk oxide glasses at room temperature, it gave a median 0.8 of the measured value, and 0.65 to 1.1 for eight in ten. About a quarter of those were measured as diffusivities, which we multiplied by our own heat capacities. For 19 oxide and nitride films the median was 0.8 too, but that range was 0.5 to 1.6, and it predicted the changes between one laboratory's films no better than assuming none. In–Zn and In–Ga–Zn oxides read 0.45 to 0.75, and no oxide of Hf or Zr could be checked. Other temperatures are nearly unchecked, and the cold values can be much lower still, as Si₃N₄'s was at 100 K.", "cautions": ["Some of these results are doubtful; see the notes after them."], "at_300_k_w_per_m_k": 1.45, "along_x_y_and_z_at_300_k_w_per_m_k": [1.35, 1.43, 1.57], "by_temperature_w_per_m_k": {"100 K": 0.568, "150 K": 0.89, "200 K": 1.14, "250 K": 1.32, "300 K": 1.45, "400 K": 1.62, "500 K": 1.72, "600 K": 1.78}, "notes_on_the_results": {"cautions": ["In this cell, some interpolated modes away from Γ are imaginary, and are left out.", "In this cell, halving or doubling the Gaussian changes the value at 100 K by 15%."]}}, "dielectric_response": {"method": "Perturbation theory in r²SCAN+rVV10 by our DFT code, on a shifted 2×2×2 mesh, with the ions' part from the harmonic modes at Γ. One soft mode can dominate that part in a cell.", "known_error": "These weren't themselves checked against measurements. In 356 oxide cells both constants were a median 2% above those of a method in VASP, whose static constant erred by about 25% against measured oxides. That one was 1.6 to 1.8 times too high for five of nine films with much La or Zr, and only 0.4 to 0.6 of the four highest measured constants, those of Nb₂O₅, SrTa₂O₆, LaLuO₃ and a bismuth borate.", "electronic_dielectric_constant": 3.76, "static_dielectric_constant": 15.4, "mean_born_charges_e": {"Al": 3.05, "O": -2.1, "Ti": 4.39}}, "run_times": ["r²SCAN+rVV10 relaxation, perturbation theory with a field and Allen–Feldman sums in our DFT code (101 atoms): 317 s on 16 vCPUs (AMD EPYC)."]}